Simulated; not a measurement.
{"step": "Ta(CO)2* → Ta(CO)* + CO*", "face": "Al₃Ta(110)", "about": "Part of a network of reactions for the thermal atomic layer deposition of Al3Ta on itself. The slab was cut from the crystal at rev-vdW-DF2's lattice (a = 3.846, c = 8.550 Å), and is 8.1 Å thick, with its lowest 57% of atoms held and Al outermost. In rev-vdW-DF2 it had the lowest surface energy of 23 endings of 9 low-index faces that aren't polar, each in its smallest cell, at chemical potentials midway between those of the film's equilibria with its two neighbouring solids. In rev-vdW-DF2's tests of this slab with Cl, CO and an adatom, a finer k-mesh than the energies' moved an energy of adsorption by up to 0.01 eV (0.7%), a wider cell (where the site was the same) by 0.01 eV (0.6%), and more held layers by 0.04 eV (2.3%), where the percentages are of those energies' mean size.", "method": "Plane-wave PAW DFT in our DFT code. rev-vdW-DF2 made the structures and vibrations, from starts that learned potentials proposed, and r²SCAN+rVV10, optB88-vdW and RPBE are single points on those structures. optB88-vdW is close kin to rev-vdW-DF2, so their agreement shows little, and RPBE has no dispersion, so it binds large fragments too weakly. A star marks what is adsorbed. Each fragment is alone in its cell on a clean face, where a film that grows is crowded and rough. Energies are electronic, with no zero-point energy unless they say so. The slab is Al66Ta18, with its lowest 48 atoms held, in a cell of 1.40 nm² by 25 Å, with a dipole correction. Its k-mesh is 2×2 shifted for structures and 3×3 for energies, which are extrapolated from a Gaussian smearing of 0.2 eV. Each energy had a search for lower electronic states. rev-vdW-DF2's also tested for a magnet, and the other methods have spin only where it found one. Wavenumbers are with the slab held still, so by the reduced mass the stretch of a bond to one of its atoms is too low, by up to about half where that atom is much the lighter. Reactants and products are each at their lowest found, and apart, from runs that aren't among those timed here. Atoms count as bonded within 1.22 times the sum of their covalent radii plus 0.1 Å, and hollows of different stacking aren't told apart.", "search": "The learned potential PET-MAD began 18 scans and 40 guesses with the bonds half made, and refined the lowest, which it also tried at 24 other places. Another learned potential climbed from 32 copies of the lowest tops. DFT tried 4 of the lowest paths, and a lower one may exist. Moves between sites and conformers are taken to be faster than the step. One calculator jumped between all these structures, which is the likely cause of any warning on its trajectory's energy.", "known_errors": ["Against 15 barriers of small molecules on Ru, Rh, Ir and NiAl, derived from measurements (three are those of functionals that match molecular beams, one of them RPBE), the mean absolute error was 0.41 eV (46% of the mean size) in rev-vdW-DF2, 0.50 (55%) in r²SCAN+rVV10, 0.35 (39%) in optB88-vdW and 0.16 (18%) in RPBE. On average rev-vdW-DF2 put the 7 from the gas 0.56 eV (77%) too low, the 5 splittings on the surface 0.29 eV (31%) too low and the 3 recombinations 0.28 eV (22%) too high. In rev-vdW-DF2, 29 differences between them of over 0.2 eV (0.87 on average) were 58% off, and 86% had the right sign. So rev-vdW-DF2 missed our pass mark (0.2 eV and 25%, with differences under 50% off and 85% right in sign). RPBE met it. Trends between faces are barely tested. No measured case had a halogen, a precursor or a large ligand, or was on Mo or a silicide.", "In all 26 whole reactions that were checked against tabulated enthalpies (of metal halides, carbonyls and RuO₄), all four methods put the way from the gaseous precursor to the film too far uphill, by a mean 1.6 to 1.9 eV a molecule (47% to 57% of the mean size). Their spread doesn't show this error, and how it's shared among the steps is unknown.", "A random 162 steps were searched again on PET-MAD alone, about three times as hard and from another seed. In rev-vdW-DF2 its top was over 0.1 eV lower (about 14% of a typical barrier) in 24, and that much higher in 11. Only 10 of the lower ones were converged saddles that lead to the products, and those were at most 0.5 eV lower.", "As a test of the program alone, VASP made r²SCAN+rVV10 single points on the same structures for 1099 steps of smaller fragments without spin. Its barriers differed from our DFT code's by a mean 0.004 eV (0.6% of their mean size), and by at most 0.03."], "outcome": "The top is a saddle that was converged on DFT's forces, with a negative curvature along its mode. DFT relaxations from its two sides gave the structures before and after it. Those could stop at 0.05 eV/Å, so either may be a shelf and no true minimum.", "top_above_the_reactants_eV": {"rev-vdW-DF2": 1.43, "r²SCAN+rVV10": 1.53, "optB88-vdW": 1.43, "RPBE": 1.44, "range": "0.10 eV, 7% of their mean size (0.10 eV without RPBE)"}, "reaction_energy_eV": {"rev-vdW-DF2": 0.92, "r²SCAN+rVV10": 1.0, "optB88-vdW": 0.98, "RPBE": 1.22, "range": "0.30 eV, 29% of their mean size (0.08 eV without RPBE)", "signs": "agree"}, "rates": {"about": "By transition-state theory, at kT/h over the highest in free energy of the top and the two sides, with no tunnelling, diffusion or count of equivalent paths. Where two fragments meet, a constant is per site, and is to be multiplied by both coverages. The adsorbate's atoms vibrate harmonically on a rigid slab, with imaginary modes and those under 50 cm⁻¹ raised to that, which understates the entropy of what is loosely bound.", "°C": [200, 300, 400], "forward": {"rev-vdW-DF2_zero_point_change_to_the_top_eV": -0.03, "rev-vdW-DF2_prefactor_over_the_top_at_300_°C_per_s": "3.2e+12", "log10_rate_constant_per_s": {"rev-vdW-DF2": [-2.5, 0.2, 2.0], "r²SCAN+rVV10": [-3.5, -0.7, 1.3], "optB88-vdW": [-2.4, 0.2, 2.1], "RPBE": [-2.5, 0.1, 2.0], "range": [1.1, 0.9, 0.8], "range_without_RPBE": [1.1, 0.9, 0.8]}}, "backward": {"rev-vdW-DF2_zero_point_change_to_the_top_eV": -0.04, "rev-vdW-DF2_prefactor_over_the_top_at_300_°C_per_s": "7.4e+13", "log10_rate_constant_per_s": {"rev-vdW-DF2": [8.7, 9.7, 10.4], "r²SCAN+rVV10": [8.5, 9.5, 10.2], "optB88-vdW": [9.4, 10.3, 10.9], "RPBE": [11.8, 12.2, 12.6], "range": [3.3, 2.7, 2.4], "range_without_RPBE": [0.9, 0.8, 0.7]}}}, "in_rev-vdW-DF2": {"apart": {"Ta(CO)2*": "Ta to 4 Al and 1 Ta", "Ta(CO)*": "Ta to 5 Al and 1 Ta; C to 1 Al; O to 1 Al", "CO*": "C to 1 Ta"}, "along_the_path": {"before": {"eV_against_the_top_on_the_structures_mesh": -0.88, "parting_Ta1–C4_Å": 2.32, "bonded": "Ta to 5 Al and 1 Ta; C to 2 Al"}, "top": {"eV_against_the_top_on_the_structures_mesh": 0.0, "parting_Ta1–C4_Å": 3.31, "bonded": "Ta to 5 Al and 1 Ta; C to 1 Al"}, "after": {"eV_against_the_top_on_the_structures_mesh": -0.07, "parting_Ta1–C4_Å": 4.42, "bonded": "Ta to 5 Al and 1 Ta; C to 1 Al"}}, "at_the_top": {"bonds_to_the_slab_Å": {"Ta1–Ta(s)": [2.56], "Ta1–Al(s)": [2.71, 2.74, 2.79, 2.82, 3.27], "C4–Al(s)": [2.05]}, "own_bonds_Å": {"Ta1–C2": 2.08, "C2–O3": 1.17, "C4–O5": 1.17}, "bader_charge_e": -1.14, "bader_charges_e": {"Ta1": 0.14, "C2": 0.53, "O3": -1.12, "C4": 0.41, "O5": -1.1}, "work_function_eV": {"clean": 4.01, "with_it": 4.51}, "d_band_centre_of_the_bonded_atoms_when_clean_eV": 0.47, "largest_move_of_a_slab_atom_Å": 0.26, "wavenumbers_cm-1": "82i 42 61 64 76 118 147 201 259 317 377 403 409 1819 1838", "structure_Å": "Ta1 0.00 0.00 1.16; C2 -1.80 0.00 2.19; O3 -2.80 -0.01 2.80; C4 2.93 1.39 1.84; O5 2.81 0.98 2.93; Ta(s) -0.30 -0.04 -1.39; Al(s) 2.43 -0.04 -1.03; Al(s) -1.58 2.07 0.17; Al(s) 1.15 -2.30 0.22; Al(s) 1.11 2.26 0.15; Al(s) -1.55 -2.13 0.17; Al(s) 3.84 2.09 0.14"}}, "run_times": ["a search for a fragment's poses with the learned potential PET-MAD (89 atoms): 875 s on 16 vCPUs (Intel Xeon).", "a search for a step's saddles with the learned potential PET-MAD (89 atoms): 2,621 s on 16 vCPUs (Intel Xeon).", "rev-vdW-DF2 search for a saddle and its ends in our DFT code, with the learned potential PET-MAD choosing the steps, 2 runs (89 atoms): 880 to 1,041 s each on 16 vCPUs (AMD EPYC, Intel Xeon).", "rev-vdW-DF2 relaxation of a slab in our DFT code (84 atoms): 35 s on 16 vCPUs (AMD EPYC).", "rev-vdW-DF2 single point on a slab in our DFT code, with a search for lower electronic states, 3 runs (84 to 89 atoms): 18 to 582 s each on 16 vCPUs (AMD EPYC, Intel Xeon).", "r²SCAN+rVV10 single point on a slab in our DFT code, with a search for lower electronic states, 2 runs (84 to 89 atoms): 126 to 325 s each on 16 vCPUs (AMD EPYC, Intel Xeon).", "optB88-vdW single point on a slab in our DFT code, with a search for lower electronic states, 2 runs (84 to 89 atoms): 29 to 50 s each on 16 vCPUs (AMD EPYC).", "RPBE single point on a slab in our DFT code, with a search for lower electronic states, 2 runs (84 to 89 atoms): 28 to 34 s each on 16 vCPUs (AMD EPYC).", "searches for saddles and their ends with a learned potential, and not DFT (89 atoms): 11 s on one shared H100.", "rev-vdW-DF2 force constants of an adsorbate by finite differences in our DFT code (89 atoms): 378 s on 16 vCPUs (AMD EPYC)."]}